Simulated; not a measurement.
{"formula": "BaSrAuGeSi2", "space_group": "Fmmm", "property": "plasma frequency and Fermi velocity", "method": {"name": "r²SCAN", "program": "The DFT code and BoltzTraP2 26.3.1", "known_error": "In our tests on 28 metals, its plasma frequencies missed the measured ones by 13% in the median and were mostly too high, most of all in the magnets Fe and FeSn, at 1.7 and 2.6 times the measured."}, "notes": ["BoltzTraP2 interpolated the bands from 320 irreducible k-points. The sums over the Fermi surface are at 300 K, without spin–orbit coupling. The plasma frequency is Drude's, unscreened. All electrons are taken to have one mean free path λ, which isn't calculated. Correlations that make electrons heavier are left out."], "caution": "Some of these results are doubtful; see the notes after them.", "structure": {"cell": {"a": 8.526, "b": 9.651, "c": 14.85}, "sites": [["Ba", "8f", 0.25, 0.25, 0.25], ["Sr", "8h", 0, 0.2454, 0], ["Au", "8i", 0, 0, 0.3432], ["Ge", "8i", 0, 0, 0.1619], ["Si", "16n", 0.2476, 0, 0.079]], "relaxed_in": "r²SCAN", "starting_structure": "a calculated one from the Open Quantum Materials Database"}, "values": {"plasma_frequency_eV": 1.48, "rms_fermi_velocity_1e5_m_per_s": 3.41, "resistivity_times_mean_free_path_1e-16_ohm_m2": 84.9, "lowest_plasma_frequency_eV": 0.99, "highest_plasma_frequency_eV": 2.07, "resistivity_times_mean_free_path_along_best_axis_1e-16_ohm_m2": 44.1, "resistivity_times_mean_free_path_along_worst_axis_1e-16_ohm_m2": 193}, "ground_state": {"method": "r²SCAN", "program": "dft", "energy_above_hull_meV_per_atom": 17, "magnetic_order": "none"}, "notes_on_the_results": {"notes": ["The plasma frequency is 2.07 eV along a, 1.13 along b and 0.99 along c, with a root mean square of 1.48. On their own k-mesh, these sums have 0.18 states per eV and atom at the Fermi level.", "The resistivity times λ is 44.1 × 10⁻¹⁶ Ω m² along a, 134 along b and 193 along c, with a harmonic mean of 84.9.", "In this method it has few carriers, whose number rests on a slight overlap of the bands, so these figures are only rough."]}, "run_times": {"this_property": ["r²SCAN single point with band energies, 5 runs (12 atoms, 144 k-points): from 9 s (bands at 48 k-points) to 35 s (bands at 320 k-points) on 16 vCPUs, summing to 1.7 min.", "BoltzTraP2, band interpolation and Boltzmann transport, 3 runs (12 atoms, 7 bands): from 2 s (129 irreducible k-points) to 3 s (320 irreducible k-points) on 4 vCPUs (AMD EPYC), summing to 8 s.", "Together these used 28 vCPU-minutes."]}}